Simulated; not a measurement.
{"formula": "Ba4Nb2WO12", "space_group": "R3m", "property": "lattice thermal conductivity", "of": {"temperature_K": 300}, "method": {"name": "the phonons' Boltzmann equation with three-phonon, four-phonon and isotope scattering, and wave-like tunnelling between branches, on forces from r²SCAN", "program": "The DFT code, phono3py 4.13 and FourPhonon 1.3, with our own scripts for the force constants", "known_error": "In our test of r²SCAN near 300 K on 44 crystals that are bonded in three dimensions, it lay typically 13% above single crystals' measured values and 50% above polycrystals', and one in ten was off by a factor of 2."}, "notes": ["The crystal is taken as perfectly ordered, and any mixing of its elements on one kind of site, as in a solid solution, would usually lower the conductivity, and greatly if their masses differ widely.", "The conductivity is a mean over directions, for the perfect lattice as it is at 0 K, whether or not that survives to this temperature.", "The force constants were fitted to the forces in 74 randomly displaced supercells, with Born charges found by perturbation theory with r²SCAN.", "The strongest bonds set the cubic forces' share, which says little of a loosely held atom.", "The carriers' medians are weighted by the heat that each mode carries, and that of the free path needn't be the product of the other two. These medians follow whichever modes still carry the heat, so more scattering can raise them.", "Branches are counted from the lowest at each wavevector.", "The phonons' mesh has 441 wavevectors, and a listed mode's share of the heat is that of all its equivalent wavevectors together. The modes nearest Γ also stand for the longer waves that the mesh misses, so their shares, and those of the lowest frequencies, depend on the mesh.", "Tunnelling between branches is in the conductivity, and is left out of the shares of the heat and of the medians.", "An element's sites are numbered in the order in which the structure lists them.", "Wavevectors q are in the reciprocal axes of the conventional cell.", "The values leave out spin–orbit coupling.", "The remaining notes are on the crystal's structure and ground state.", "In a wide-gap oxide of Ti, V, Nb, Ta, Mo or W, the gap in r²SCAN is typically 0 to 15% below the measured edge of absorption, by our tests."], "structure": {"cell": {"a": 5.785, "c": 28.143}, "sites": [["Ba", "3a", 0, 0, 0], ["Ba", "3a", 0, 0, 0.1532], ["Ba", "3a", 0, 0, 0.4232], ["Ba", "3a", 0, 0, 0.5792], ["Nb", "3a", 0, 0, 0.2898], ["Nb", "3a", 0, 0, 0.7127], ["W", "3a", 0, 0, 0.8678], ["O", "9b", 0.1631, 0.8369, 0.3277], ["O", "9b", 0.1637, 0.8363, 0.7428], ["O", "9b", 0.1645, 0.8355, 0.9141], ["O", "9b", 0.1753, 0.8247, 0.503]], "relaxed_in": "r²SCAN", "starting_structure": "a calculated one from the Materials Project"}, "values": {"conductivity_W_per_m_K": 2.1, "conductivity_by_axis_W_per_m_K": {"a": 2.4, "b": 2.4, "c": 1.7}, "isotopically_pure_conductivity_W_per_m_K": 2.1, "conductivity_in_100_nm_grains_W_per_m_K": 1.8, "conductivity_by_axis_within_one_100_nm_grain_W_per_m_K": {"a": 2.1, "b": 2.1, "c": 1.3}, "frequency_below_which_heat_is_carried_in_100_nm_grains_cm-1": {"50%": 59, "90%": 305}, "percent_of_heat_by_the_lowest_three_branches_in_100_nm_grains": 55, "lattice_thermal_diffusivity_mm2_per_s": 0.92, "isochoric_heat_capacity_MJ_per_m3_K": 2.33, "heat_carriers": {"median_free_path_nm": 15, "median_speed_km_per_s": 2.6, "median_lifetime_ps": 4.7, "percent_of_heat_capacity_that_carries_half_the_heat": 0.64}, "frequency_below_which_heat_is_carried_cm-1": {"50%": 54, "90%": 273}, "percent_of_heat_by_frequency_cm-1": {"0 to 50": 35, "50 to 100": 38, "100 to 150": 7, "150 to 200": 7, "200 to 250": 1, "250 to 300": 3, "300 to 350": 4, "350 to 400": 2, "over 400": 3}, "percent_of_heat_by_branch": {"1": 19, "2": 18, "3": 27, "4": 3, "5": 3, "6": 1, "7 to 57": 29}, "modes_that_carry_the_most_heat": [{"branch": 3, "at": "q = (1/7, 0, 0)", "equivalent_wavevectors": 6, "frequency_cm-1": 54, "speed_km_per_s": 5.2, "lifetime_ps": 7.9, "percent_of_heat": 6.1}, {"branch": 3, "at": "q = (0, 0, 1/3)", "equivalent_wavevectors": 2, "frequency_cm-1": 20, "speed_km_per_s": 5.0, "lifetime_ps": 70, "percent_of_heat": 5.5}, {"branch": 3, "at": "q = (1/7, 0, 1/3)", "equivalent_wavevectors": 6, "frequency_cm-1": 58, "speed_km_per_s": 5.2, "lifetime_ps": 6.8, "percent_of_heat": 4.5}, {"branch": 3, "at": "q = (0, 1/7, 1/3)", "equivalent_wavevectors": 6, "frequency_cm-1": 54, "speed_km_per_s": 4.9, "lifetime_ps": 6.3, "percent_of_heat": 3.7}, {"branch": 1, "at": "q = (0, 1/7, 1/3)", "equivalent_wavevectors": 6, "frequency_cm-1": 31, "speed_km_per_s": 3.0, "lifetime_ps": 14, "percent_of_heat": 3.1}, {"branch": 1, "at": "q = (1/7, 0, 0)", "equivalent_wavevectors": 6, "frequency_cm-1": 27, "speed_km_per_s": 3.0, "lifetime_ps": 12, "percent_of_heat": 3.0}, {"branch": 1, "at": "q = (1/7, 0, 1/3)", "equivalent_wavevectors": 6, "frequency_cm-1": 28, "speed_km_per_s": 2.7, "lifetime_ps": 14, "percent_of_heat": 2.5}, {"branch": 1, "at": "q = (0, 1/7, 2/3)", "equivalent_wavevectors": 6, "frequency_cm-1": 37, "speed_km_per_s": 2.6, "lifetime_ps": 16, "percent_of_heat": 2.0}], "heat_capacity_weighted_anharmonic_linewidth_percent_of_frequency": 3.4, "cubic_forces_at_classical_thermal_displacements_percent_of_harmonic": 16, "four_phonon_percent_of_heat_carrying_phonons_scattering": 9, "tunnelling_percent_of_conductivity": 24}, "ground_state": {"method": "r²SCAN", "program": "dft", "energy_above_hull_meV_per_atom": 0, "magnetic_order": "none"}, "notes_on_the_results": {"notes": ["The conductivity would be 8% higher without four-phonon scattering, and 1% lower in the relaxation-time approximation.", "Our own correction for the longest sound waves, which phono3py's mesh samples poorly, gives 7% of the conductivity.", "The grains' walls are taken to scatter every phonon. The conductivity in grains includes 0.52 W/(m K) of tunnelling, which was calculated again with the walls' scattering added to the modes' widths. The values by axis within one grain include tunnelling.", "Tunnelling isn't calculated again for the mean values without four-phonon scattering and with one isotope of each element, but is held at 0.52 W/(m K).", "By the fitted force constants, the lowest optical mode at Γ is 74 cm⁻¹, moving the atoms mostly perpendicular to c, with 57% of its kinetic energy on Ba (32% on Ba3 and 16% on Ba2) and 39% on O (27% on O3); and the lowest mode of the waves that double the cell, at q = (0, 0, 3/2), is 42 cm⁻¹, moving the atoms mostly perpendicular to c, with 41% of its kinetic energy on Ba (22% on Ba4 and 15% on Ba1), 22% on O, 21% on W and 17% on Nb (12% on Nb1). A mode can be low because its atoms are heavy, so these shares needn't show which atom is held most loosely.", "A separate calculation of its harmonic spectrum, by frozen waves, found no imaginary mode at its own wavevectors."]}, "run_times": {"this_property": ["Drawing of randomly displaced supercells: 3 s on 4 vCPUs (AMD EPYC).", "r²SCAN single point, 76 runs: from 9 s (57 atoms, 6 k-points) to 29 s (95 atoms, 6 k-points) on 16 vCPUs (AMD EPYC), summing to 23 min.", "r²SCAN single point, 2 runs (76 atoms, 3 k-points): 21 to 26 s each on 4 vCPUs (AMD EPYC).", "r²SCAN DFPT permittivity and Born charges with their ground state (19 atoms, 32 k-points, further k-points of its own for the field's response): 21 s on 16 vCPUs (AMD EPYC).", "phono3py and FourPhonon, phonon Boltzmann transport with three-phonon scattering and randomly sampled four-phonon processes, after a fit of force constants to given forces (19 atoms, 441 three-phonon q-points): 6.2 min on 16 vCPUs (AMD EPYC).", "Together these used 7.8 vCPU-hours."]}}